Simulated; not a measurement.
{"formula": "Ag2PdF4", "space_group": "I4/mmm", "property": "spin–orbit splittings at the band edges", "method": {"name": "r²SCAN with spin–orbit coupling", "program": "dft", "known_error": "In our tests on 11 semiconductors with no atom heavier than tellurium, r²SCAN's split-off energies were typically 5% under the measured ones (in Carrier and Wei, arXiv:cond-mat/0403409), while its gaps are usually too narrow, and its spin splittings have had only one test against measurement (Sakano et al., arXiv:1205.3005)."}, "notes": ["The bands, and so the gap, were made self-consistent with spin–orbit coupling, with no atom moved.", "The crystal has an inversion, which with time reversal keeps every level twofold, so no band's spins are split.", "Coordinates of k are in the reciprocal axes of the conventional cell.", "The remaining notes are on the crystal's structure and ground state.", "r²SCAN puts Cu's and Ag's filled d levels too high, so such a compound's gap is typically 1 to 2 eV too narrow, and can close."], "values": {"r²SCAN_gap_without_the_coupling_eV": 1.94, "r²SCAN_gap_with_the_coupling_eV": 1.88, "valence_top_at": "zone-boundary point k = (0.5, 0.5, 0)", "conduction_bottom_at": "Γ", "valence_spin_splitting_meV": 0, "valence_spin_splitting_coefficient_α_eV_Å": 0, "conduction_spin_splitting_meV": 0, "conduction_spin_splitting_coefficient_α_eV_Å": 0}, "structure": {"cell": {"a": 5.867, "c": 6.097}, "sites": [["Ag", "4d", 0, 0.5, 0.25], ["Pd", "2a", 0, 0, 0], ["F", "8h", 0.2377, 0.2377, 0]], "relaxed_in": "r²SCAN", "starting_structure": "a calculated one from the Alexandria database"}, "ground_state": {"method": "r²SCAN", "program": "dft", "energy_above_hull_meV_per_atom": 39, "magnetic_order": "none"}, "notes_on_the_results": {"notes": ["Without the coupling, neither edge is a threefold level that lies clear of the other bands, so no split-off energy is given.", "The remaining notes are on the crystal's structure and ground state.", "The crystal lies 39 meV per atom above another structure of this formula, one built by analogy with a form of Ag₂NiF₄, in space group P2_1/c."]}, "run_times": {"this_property": ["r²SCAN+SOC single point with band energies (7 atoms, 5×5×5 k-mesh, with a search for the band edges over many further k-points): 5 s on 16 vCPUs (AMD EPYC)."]}}